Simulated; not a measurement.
{"formula": "Rb2KTmF6", "space_group": "C2/m", "property": "band gap", "method": {"name": "HSE06, without phonons or spin–orbit coupling", "program": "our DFT code"}, "notes": ["Real 4f levels can lie within the gap, and absorb light below it.", "Coordinates of k are in the reciprocal axes of the conventional cell.", "The remaining notes are on the crystal's structure and ground state.", "Tm is calculated as trivalent, with its 4f electrons held in the core, so their moment and levels are left out. Its PAW file is pslibrary's, regenerated with an added f projector that was set by agreement with VASP.", "Tm's empty 4f level may really lie below the conduction band, and narrow the gap."], "structure": {"cell": {"a": 11.12, "b": 6.43, "c": 6.579, "beta": 124.73}, "sites": [["Rb", "4i", 0.2468, 0, 0.7355], ["K", "2a", 0, 0, 0], ["Tm", "2d", 0, 0.5, 0.5], ["F", "4i", 0.2781, 0, 0.1878], ["F", "8j", 0.0521, 0.2683, 0.3311]], "relaxed_in": "r²SCAN", "starting_structure": "a calculated one from the Alexandria database"}, "values": {"band_gap_eV": 8.52, "gap_type": "indirect", "valence_top_at": "zone-boundary point k = (0, 0, 0.5)", "conduction_bottom_at": "Γ", "least_direct_gap_eV": 8.66, "least_direct_gap_at": "Γ"}, "ground_state": {"method": "r²SCAN", "program": "our DFT code", "energy_above_hull_meV_per_atom": 0, "band_gap_eV": 7.24, "magnetic_order_without_4f_moments": "none"}, "notes_on_the_results": {"on_the_method": {"known_error": "In our tests on 19 halides to which it gave over 6 eV, HSE06 was 2 eV narrower than the measured gap on average."}}, "run_times": {"this_property": ["Our DFT code, HSE06 single point with band energies (10 atoms, 3×3×3 k-mesh, bands at 6 k-points): 35 s on 16 vCPUs (Intel Xeon)."]}}